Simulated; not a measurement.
{"step": "Si–Si + HF → Si–F + H–Si", "site": "a vacancy of O", "place": "0.0 Å into the Si from interface 1, Si(001) under SiO₂", "stack": "SiO₂ on Si(001)", "series": ["the reactions of one O vacancy (at O189, a vacancy of O) in a stack of SiO₂ on Si(001), by the reagent", "the step Si–Si + HF → Si–F + H–Si, at the O vacancy of amorphous SiO₂ in a stack of SiO₂ on Si(001), by its depth at interface 1, Si(001) under SiO₂"], "model": "The clean cell has 258 atoms and is 12.2 × 12.2 Å in the plane. It repeats 18 Å of Si and 12 Å of amorphous SiO₂, with no vacuum. In the plane the Si has r²SCAN's lattice constant (a = 5.444 Å). The film is one small, fully bonded network of about 2.3 g/cm³, which stands in for the glass. The channel's atoms with one, two and three bonds to O number 2, 6 and 2 at interface 1, and 4, 5 and 2 at interface 2. The cell is one of 48 networks that were annealed by switching bonds under a model of springs, with six H atoms on chosen sorts of site. The learned potential PET-MAD relaxed the lowest, and r²SCAN chose among eight for a low energy, a clean gap, a small field in the channel and a usual density. The cell was aged until 47 anneals and pushes with PET-MAD proposed nothing that r²SCAN put 0.01 eV lower. r²SCAN then relaxed its atoms and its period. A real interface has many local structures, and this is only one.", "method": "Plane-wave PAW DFT in our DFT code, with waves that fade out about a cutoff of 510 eV and end at 561, the one k-point (¼, ¼, ¼) and 0.01 eV of Gaussian smearing. A model of springs sketched routes for this step, with its possible partners and the sides from which they meet. PET-MAD and another learned potential followed those, and proposed 5 routes. The meta-GGA r²SCAN took a single point at each one's top, and relaxed the ends of the lowest 4, with all atoms free in a fixed lattice. It ran a climbing-image nudged elastic band of five inner images on 2 of them, and the one with about the lowest top is given, with a preference for the named bonds and for low ends. The screened hybrid HSE06 then relaxed that route's ends and band again. The values in the double range-separated hybrid HISS are single points on HSE06's structures. The values in r²SCAN+rVV10 and the GGA RPBE are single points on r²SCAN's structures. The periodic images of each stage's fitted dipole are removed by this study's own model of layered dielectrics. Every functional's start, top and end were solved with a search for lower electronic states. This is one step at one site of one model, and another mechanism can be lower. The energies have no vibrations, tunnelling or temperature.", "known_errors": "Against 10 measured activation energies of H₂'s reaction with dangling bonds and of the H's loss, with zero-point terms, HSE06 was 0.35 eV off on average (16% of their size). That missed our marks, but beat predicting no change between like cases. The others' mean misses were: HISS 0.36 eV (17%), r²SCAN 0.39 eV (18%). At the Si and Ge of a channel, its barriers counted from H₂ in the gas were on average 0.33 eV too low (21%), and its energies to free an H atom 0.48 eV too high (18%). Some of the measured barriers count from H₂ dissolved in the oxide, which could move that first error by 0.1 eV (6%) either way. Those are all in Si, SiGe, SiC or SiO₂, and no other material's, passivant's or step's energy was checked. In 162 cases drawn at random, a wider search from another seed found a top over 0.1 eV lower in r²SCAN for 11, by up to 1.05 eV (65% of its barrier). In 124 cases, VASP's r²SCAN barrier on the same structures differed by 0.01 eV on average (0.9%). A site alone was relaxed once from the clean stack's structure, with no search for lower forms. ", "notes": ["In HSE06 and r²SCAN the program warned that an end may lie above its minimum, which would make the barrier from it too low.", "In HSE06 the path passes a well of at least 0.51 eV, so it is more than one step, and only one of its tops was climbed.", "In HSE06 the path dips at least 0.51 eV under its end on that side of the top, so the barrier from that dip is higher.", "In r²SCAN the path passes a well of at least 0.48 eV, so it is more than one step, and only one of its tops was climbed.", "In r²SCAN the path dips at least 0.06 eV under its start on that side of the top, so the barrier from that dip is higher.", "In r²SCAN the path dips at least 0.48 eV under its end on that side of the top, so the barrier from that dip is higher.", "In r²SCAN another route's start, with the reactants placed otherwise, lies 0.12 eV under this one's, so the barrier from there is that much higher."], "conventions": "The reaction energy is the end's less the start's. Each is this route's own local minimum, with the reactants or the products side by side, and their lowest form can lie well under it. Atoms keep their numbers in the clean stack, but for added ones and the site's own H, which follow those, and z runs across the layers. Each near atom is given in one periodic image, so a bond may cross the cell's edge. An IAO charge is an atom's charge in our DFT code's intrinsic atomic orbitals.", "bonds_in_HSE06": {"broken": ["Si121–Si158", "F259–H260"], "formed": ["Si121–F259", "Si158–H260"]}, "barrier_eV": {"HSE06": 1.53, "HISS": 1.61, "r²SCAN": 1.4, "r²SCAN+rVV10": 1.41, "RPBE": 1.48}, "reverse_barrier_eV": {"HSE06": 1.64, "HISS": 1.81, "r²SCAN": 1.6, "r²SCAN+rVV10": 1.59, "RPBE": 1.39}, "reaction_energy_eV": {"HSE06": -0.11, "HISS": -0.2, "r²SCAN": -0.2, "r²SCAN+rVV10": -0.18, "RPBE": 0.09}, "eV over the neutral site alone and HF in the gas": {"start": {"HSE06": 0.12, "HISS": 0.08, "r²SCAN": -0.08, "r²SCAN+rVV10": -0.24, "RPBE": 0.44}, "top": {"HSE06": 1.66, "HISS": 1.69, "r²SCAN": 1.32, "r²SCAN+rVV10": 1.16, "RPBE": 1.92}, "end": {"HSE06": 0.01, "HISS": -0.12, "r²SCAN": -0.28, "r²SCAN+rVV10": -0.42, "RPBE": 0.52}}, "agreement_of_the_functionals": {"spread_of_the_barrier": "0.21 eV, or 14% of HSE06's barrier", "all_give_the_reaction_energy_one_sign": false}, "paths": {"HSE06": {"distance_along_it_angstrom": [0.0, 2.24, 4.88, 7.15, 9.37, 11.85, 15.15], "uncorrected_energy_eV": [0.0, 0.19, 1.53, -0.54, -0.62, -0.43, -0.11], "lengths_angstrom": {"Si121–Si158": [2.38, 2.39, 2.67, 3.14, 3.41, 3.19, 3.25], "Si121–F259": [3.76, 2.74, 2.89, 2.73, 2.91, 2.48, 1.64], "Si158–H260": [3.54, 2.41, 1.71, 2.18, 2.32, 2.23, 1.48], "F259–H260": [0.93, 0.96, 1.3, 2.2, 2.3, 2.18, 2.16]}}, "r²SCAN": {"distance_along_it_angstrom": [0.0, 1.09, 4.14, 6.84, 10.34, 13.2, 17.03], "uncorrected_energy_eV": [0.0, -0.06, 0.51, 1.4, -0.68, -0.58, -0.2], "lengths_angstrom": {"Si121–Si158": [2.38, 2.39, 2.38, 2.67, 3.42, 3.27, 3.24], "Si121–F259": [3.81, 3.75, 2.6, 2.91, 2.92, 2.57, 1.65], "Si158–H260": [3.46, 2.83, 3.14, 1.7, 2.34, 2.3, 1.48], "F259–H260": [0.93, 0.94, 0.96, 1.31, 2.31, 2.23, 2.16]}}}, "hydrogen's_vibrations_in_r²SCAN": {"moving_atoms_with_all_others_held": ["H260"], "harmonic_modes_per_cm": {"start": [390, 593, 3701], "top": ["757i", 931, 1562], "end": [762, 1229, 2164]}, "zero_point_energy_to_add_eV": {"barrier": {"H": -0.136, "D": -0.096}, "reverse_barrier": {"H": -0.103, "D": -0.073}, "reaction_energy": {"H": -0.033, "D": -0.023}}}, "rates": {"about": "Estimates as (kT/h) exp(−barrier/kT), with any zero-point term above, and with no entropy or tunnelling. They are for atoms that already lie as at that end, so the supply of a reactant isn't in them. A barrier under 0.15 eV has none, nor has a path with no top between its ends, or an end that is held or that lies over a dip. The isotope ratio is from the harmonic partition functions of the modes above. An error of 0.1 eV is a factor of 18 at 125 °C, and of 6 at 400 °C.", "forward at 125 °C": {"log10_per_second": {"HSE06": -4.7, "HISS": -5.7, "r²SCAN": -3.1, "r²SCAN+rVV10": -3.2, "RPBE": -4.1}, "spread_in_decades": 2.6, "rate_over_that_with_D_for_every_moving_H": 4.0}, "forward at 400 °C": {"log10_per_second": {"HSE06": 2.7, "HISS": 2.1, "r²SCAN": 3.7, "r²SCAN+rVV10": 3.6, "RPBE": 3.1}, "spread_in_decades": 1.6, "rate_over_that_with_D_for_every_moving_H": 2.5}}, "electrons_in_HSE06": {"gap of Si, eV": 1.13, "start": {"iao_charges": {"F259": -0.49, "H260": 0.46, "Si158": 1.45, "Si121": 0.5}}, "top": {"iao_charges": {"F259": -0.6, "H260": 0.12, "Si158": 1.62, "Si121": 0.65}}, "end": {"iao_charges": {"F259": -0.54, "H260": -0.24, "Si158": 1.62, "Si121": 1.07}}}, "ends_in_HSE06": {"start": [{"atom": "F259", "bonds_angstrom": {"H260": 0.931}}, {"atom": "H260", "bonds_angstrom": {"F259": 0.931}}, {"atom": "Si158", "bonds_angstrom": {"O197": 1.608, "O225": 1.616, "O238": 1.62, "Si121": 2.384}, "bond_angles_degrees": [102.3, 105.6, 107.8, 109.6, 113.9, 117.3]}, {"atom": "Si121", "bonds_angstrom": {"O196": 1.635, "Si114": 2.369, "Si158": 2.384, "Si119": 2.436}, "bond_angles_degrees": [102.2, 105.5, 106.9, 107.4, 112.7, 122.3]}], "end": [{"atom": "F259", "bonds_angstrom": {"Si121": 1.641}}, {"atom": "H260", "bonds_angstrom": {"Si158": 1.477}}, {"atom": "Si158", "bonds_angstrom": {"H260": 1.477, "O197": 1.601, "O225": 1.605, "O238": 1.623}, "bond_angles_degrees": [95.9, 110.1, 111.6, 111.6, 113.2, 113.9]}, {"atom": "Si121", "bonds_angstrom": {"O196": 1.625, "F259": 1.641, "Si114": 2.305, "Si119": 2.437}, "bond_angles_degrees": [87.0, 104.4, 112.2, 114.0, 116.3, 120.3]}]}, "near_atoms_in_HSE06_angstrom": {"start": {"H260": [1.7, -0.67, 2.37], "F259": [1.38, -1.53, 2.56], "Si158": [-1.34, 0.23, 0.81], "Si121": [-0.44, -1.35, -0.72], "O197": [-1.53, 1.71, 0.19], "O196": [0.06, -2.55, 0.28], "O225": [-0.56, 0.44, 2.21], "Si114": [1.37, -0.83, -2.16], "O238": [-2.82, -0.37, 1.1], "Si130": [-1.86, 2.55, -1.15], "Si125": [3.29, -0.24, -0.87], "Si131": [3.16, 1.47, 0.77], "Si111": [0.09, 2.78, -2.42], "O183": [2.07, 2.56, 0.27], "O251": [2.74, 0.84, 2.26], "Si119": [-2.26, -2.04, -2.19], "Si102": [0.73, 0.89, -3.66], "H141": [1.34, 2.2, 3.11], "Si165": [-0.51, 1.12, 3.68], "Si166": [0.59, -3.77, 1.18], "H132": [3.76, -1.48, -0.18], "O140": [0.62, 2.27, 3.74], "Si153": [-3.5, -1.7, 1.72], "O222": [-2.38, -2.44, 2.57], "O207": [2.21, -3.75, 1.3], "O247": [-0.2, -3.9, 2.58], "O200": [-0.21, -0.08, 4.72], "Si104": [1.97, -2.75, -3.48], "O243": [-1.91, 1.8, 4.09], "O216": [-3.99, -2.72, 0.55], "Si129": [-4.31, -2.24, -0.98], "O202": [-4.92, -0.74, -0.74], "Si149": [3.78, 0.56, 3.53], "O193": [3.11, -0.53, 4.49]}, "top, those over 0.1 Å from the start": {"H260": [0.0, 0.0, 0.0], "F259": [1.0, 0.74, 0.4], "Si158": [-1.43, 0.28, 0.89], "Si121": [-0.39, -1.47, -0.84], "O197": [-1.72, 1.73, 0.33], "O196": [0.04, -2.44, 0.4], "O225": [-0.84, 0.24, 2.37], "Si114": [1.45, -0.87, -2.2], "O238": [-2.76, -0.61, 0.86], "Si111": [0.12, 2.74, -2.31], "O183": [2.3, 2.85, 0.34], "H141": [1.37, 1.86, 3.04], "Si165": [-0.54, 1.04, 3.74], "O140": [0.62, 2.13, 3.58], "Si153": [-3.54, -1.78, 1.67], "O222": [-2.46, -2.52, 2.57], "O207": [2.2, -3.65, 1.39], "O243": [-1.87, 1.8, 4.2], "O216": [-4.12, -2.8, 0.55]}, "end, those over 0.1 Å from the start": {"H260": [-1.78, -0.84, 0.26], "F259": [0.03, 0.14, -0.4], "Si158": [-1.91, 0.34, 1.13], "Si121": [-0.15, -1.38, -0.98], "O197": [-1.95, 1.73, 0.34], "O196": [0.16, -2.34, 0.3], "O225": [-0.79, 0.4, 2.28], "Si114": [1.63, -0.93, -2.37], "O238": [-3.36, -0.05, 1.74], "Si111": [0.11, 2.72, -2.32], "O183": [2.16, 2.64, 0.26], "Si119": [-2.16, -2.01, -2.21], "H141": [1.33, 1.98, 3.01], "Si166": [0.59, -3.65, 1.15], "H132": [3.88, -1.45, -0.21], "O140": [0.66, 2.15, 3.67], "Si153": [-3.72, -1.63, 1.9], "O222": [-2.47, -2.32, 2.62], "O207": [2.19, -3.61, 1.39], "O247": [-0.3, -3.77, 2.5], "Si104": [2.12, -2.82, -3.65], "O243": [-1.87, 1.85, 4.19], "O216": [-3.93, -2.55, 0.57], "Si129": [-4.21, -2.15, -0.98], "O202": [-4.77, -0.63, -0.79], "Si149": [3.62, 0.52, 3.52], "O193": [2.89, -0.59, 4.44]}}, "other_routes_in_r²SCAN": ["Its top lies 0.00 eV over the given one's, and in it Si121–H260 also forms, Si158–F259 also forms, Si121–F259 doesn't change as named and Si158–H260 doesn't change as named."], "run_times": ["r²SCAN relaxation in our DFT code (258 atoms): 66 s on 16 vCPUs (AMD EPYC).", "r²SCAN single point with a search for lower states in our DFT code, 5 runs (257 to 259 atoms): 109 to 268 s each on 16 vCPUs (AMD EPYC, Intel Xeon).", "sketches of the reaction's routes from a model of springs: 5 s on 2 vCPUs (AMD EPYC).", "searches for saddles and their ends with a learned potential, and not DFT (259 atoms): 95 s on one shared H100.", "r²SCAN single point in our DFT code, 5 runs (259 atoms): 37 to 147 s each on 16 vCPUs (AMD EPYC, Intel Xeon).", "r²SCAN relaxation of a reaction's end in our DFT code, 11 runs (257 to 259 atoms): 92 to 321 s each on 16 vCPUs (AMD EPYC, AMD EPYC 9755, Intel Xeon).", "search of the reaction's routes with the learned potential PET-MAD (259 atoms): 737 s on 16 vCPUs (Intel Xeon).", "r²SCAN elastic band in our DFT code, 2 runs (259 atoms): 1,275 to 3,381 s each on 16 vCPUs (AMD EPYC, Intel Xeon).", "HSE06 relaxation in our DFT code (258 atoms): 20 s on one H100.", "HSE06 single point with a search for lower states in our DFT code (258 atoms): 34 s on one H200.", "HSE06 relaxation of a reaction's end in our DFT code, 2 runs (259 atoms): 376 to 1,015 s each on 16 vCPUs (Intel Xeon).", "HSE06 elastic band in our DFT code (259 atoms): 194 s on one H100.", "HSE06 single point with a search for lower states in our DFT code, 3 runs (259 atoms): 1,048 to 1,729 s each on 32 vCPUs (Intel Xeon).", "HSE06 relaxation of a reaction's end in our DFT code (257 atoms): 19 s on one H100.", "HSE06 single point with a search for lower states in our DFT code (257 atoms): 35 s on one H100.", "HISS single point with a search for lower states in our DFT code, 3 runs (259 atoms): 871 to 1,765 s each on 32 vCPUs (AMD EPYC, Intel Xeon).", "HISS single point with a search for lower states in our DFT code (258 atoms): 60 s on one H200.", "HISS single point with a search for lower states in our DFT code (257 atoms): 73 s on one H100.", "RPBE single point with a search for lower states in our DFT code, 5 runs (257 to 259 atoms): 65 to 140 s each on 16 vCPUs (AMD EPYC, Intel Xeon, Intel Xeon 6975P-C).", "r²SCAN+rVV10 single point with a search for lower states in our DFT code, 5 runs (257 to 259 atoms): 100 to 264 s each on 16 vCPUs (AMD EPYC, Intel Xeon).", "r²SCAN displacements of hydrogen in our DFT code, 3 runs (259 atoms): 183 to 351 s each on 16 vCPUs (AMD EPYC, Intel Xeon)."]}